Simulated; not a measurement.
{"formula": "Cd4TeSe3", "space_group": "Pmm2", "property": "infrared spectrum", "method": {"name": "r²SCAN+rVV10, from the harmonic vibrations at Γ and the Born charges, with the response to a field in r²SCAN", "program": "dft", "known_error": "In our tests of r²SCAN on 200 measured infrared and Raman lines of 41 crystals, half of the frequencies were within 1.6% and nine in ten within 7%, soft ones worst, but no intensity was compared with a measurement."}, "notes": ["By symmetry, the optical modes are 2A2, seen in Raman spectra alone; and 7A1 + 5B1 + 7B2, seen in both Raman and infrared spectra.", "Only a few kinds of bond are examined in naming a mode's motion, so it may also stretch others.", "The lines are at their harmonic, transverse frequencies. Stability away from Γ wasn't calculated. Intensities are areas, averaged over directions and for a mole of the formula as it's written. A relative one has the largest as 100, and is null where symmetry forbids the line. Brackets give the direction of the field that is absorbed. Only the main shares of the kinetic energy are given.", "The values leave out spin–orbit coupling.", "The remaining notes are on the crystal's structure and ground state.", "Without spin–orbit coupling, a narrow gap in r²SCAN+rVV10 of a compound of Sb, Te, Hg or Tl can be too wide as well as too narrow.", "With spin–orbit coupling a gap in r²SCAN+rVV10 is usually too narrow, so it needn't be nearer the real one than the gap without."], "caution": "Some of these results are doubtful; see the notes after them.", "structure": {"cell": {"a": 4.391, "b": 8.786, "c": 6.187}, "sites": [["Cd", "1a", 0, 0, 0], ["Cd", "1b", 0, 0.5, 0.038], ["Cd", "2h", 0.5, 0.2616, 0.5377], ["Te", "1c", 0.5, 0, 0.2792], ["Se", "1d", 0.5, 0.5, 0.278], ["Se", "2g", 0, 0.2585, 0.7789]], "relaxed_in": "r²SCAN+rVV10", "starting_structure": "a calculated one from the Materials Project"}, "values": {"infrared_active_lines": 19, "strongest_line_cm-1": 168, "its_intensity_km_per_mol": 285, "total_intensity_km_per_mol": 1219, "highest_polar_longitudinal_frequency_cm-1": 201, "lines": [{"frequency_cm-1": 33, "symmetry": "B1 (∥ a)", "relative_intensity": 0, "raman_active": true, "kinetic_energy": "Cd 58%, Te 32%"}, {"frequency_cm-1": 36, "symmetry": "A2", "relative_intensity": null, "raman_active": true, "kinetic_energy": "Cd 67%, Se 33%"}, {"frequency_cm-1": 37, "symmetry": "B2 (∥ b)", "relative_intensity": 0, "raman_active": true, "kinetic_energy": "Cd 68%, Se 19%"}, {"frequency_cm-1": 39, "symmetry": "B1 (∥ a)", "relative_intensity": 0, "raman_active": true, "kinetic_energy": "Cd 71%, Se 29%"}, {"frequency_cm-1": 52, "symmetry": "B2 (∥ b)", "relative_intensity": 0, "raman_active": true, "kinetic_energy": "Cd 73%, Se 24%"}, {"frequency_cm-1": 55, "symmetry": "A1 (∥ c)", "relative_intensity": 0, "raman_active": true, "kinetic_energy": "Cd 70%, Se 15%, Te 15%"}, {"frequency_cm-1": 104, "symmetry": "B2 (∥ b)", "relative_intensity": 0, "raman_active": true, "kinetic_energy": "Cd 69%, Se 19%"}, {"frequency_cm-1": 105, "symmetry": "A1 (∥ c)", "relative_intensity": 0, "raman_active": true, "kinetic_energy": "Cd 74%, Se 21%"}, {"frequency_cm-1": 137, "symmetry": "A1 (∥ c)", "relative_intensity": 0, "raman_active": true, "kinetic_energy": "Cd 97%"}, {"frequency_cm-1": 147, "symmetry": "A1 (∥ c)", "relative_intensity": 42, "raman_active": true, "kinetic_energy": "Te 60%, Cd 37%", "motion": "stretches Cd–Te"}, {"frequency_cm-1": 148, "symmetry": "B1 (∥ a)", "relative_intensity": 42, "raman_active": true, "kinetic_energy": "Te 50%, Cd 49%", "motion": "stretches Cd–Te"}, {"frequency_cm-1": 152, "symmetry": "B2 (∥ b)", "relative_intensity": 60, "raman_active": true, "kinetic_energy": "Te 48%, Cd 48%", "motion": "stretches Cd–Te"}, {"frequency_cm-1": 165, "symmetry": "A1 (∥ c)", "relative_intensity": 85, "raman_active": true, "kinetic_energy": "Se 75%, Cd 24%", "motion": "stretches Cd–Se"}, {"frequency_cm-1": 168, "symmetry": "B1 (∥ a)", "relative_intensity": 100, "raman_active": true, "kinetic_energy": "Se 60%, Cd 38%", "motion": "stretches Cd–Se"}, {"frequency_cm-1": 168, "symmetry": "B2 (∥ b)", "relative_intensity": 63, "raman_active": true, "kinetic_energy": "Se 68%, Cd 29%", "motion": "stretches Cd–Se"}, {"frequency_cm-1": 172, "symmetry": "A2", "relative_intensity": null, "raman_active": true, "kinetic_energy": "Se 67%, Cd 33%", "motion": "stretches Cd–Se"}, {"frequency_cm-1": 177, "symmetry": "A1 (∥ c)", "relative_intensity": 11, "raman_active": true, "kinetic_energy": "Se 80%, Cd 20%", "motion": "stretches Cd–Se"}, {"frequency_cm-1": 178, "symmetry": "B2 (∥ b)", "relative_intensity": 15, "raman_active": true, "kinetic_energy": "Se 66%, Cd 30%", "motion": "stretches Cd–Se"}, {"frequency_cm-1": 180, "symmetry": "B1 (∥ a)", "relative_intensity": 0, "raman_active": true, "kinetic_energy": "Se 71%, Cd 29%", "motion": "stretches Cd–Se"}, {"frequency_cm-1": 188, "symmetry": "B2 (∥ b)", "relative_intensity": 5, "raman_active": true, "kinetic_energy": "Se 70%, Cd 28%", "motion": "stretches Cd–Se"}, {"frequency_cm-1": 188, "symmetry": "A1 (∥ c)", "relative_intensity": 3, "raman_active": true, "kinetic_energy": "Se 76%, Cd 23%", "motion": "stretches Cd–Se"}]}, "ground_state": {"method": "r²SCAN+rVV10", "program": "dft", "energy_above_hull_meV_per_atom": 8, "magnetic_order": "none"}, "notes_on_the_results": {"notes": ["The second strongest line, at 165 cm⁻¹, is 85% as strong as the strongest, so a small error could make them change places.", "The Born charges, as means over directions and each element's atoms, are 2.24 for Cd, −1.99 for Te and −2.33 for Se."]}, "run_times": {"this_property": ["r²SCAN+rVV10 finite-difference Γ-point phonons with their ground state (8 atoms, 96 k-points): 3.7 min on 4 vCPUs (Intel Xeon 6975P-C).", "r²SCAN DFPT permittivity and Born charges with their ground state (8 atoms, 96 k-points, 350-point k-mesh for the density and further k-points of its own for the field's response): 79 s on 16 vCPUs (AMD EPYC).", "Together these used 36 vCPU-minutes."]}}